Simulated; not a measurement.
{"formula": "CdCoIO6", "space_group": "P312", "property": "relaxed structure and formation energy", "method": {"name": "r²SCAN", "program": "our DFT code", "known_error": "On oxides and halides in our tests, it missed measured formation enthalpies by 0.07 eV per atom and volumes by 1% on average. Its competing phases and elements may have used any of our builds. Put on one zero, their energies agreed within 0.13 meV per atom in nine of ten, but about one magnetic run in fifty ended in another state."}, "notes": ["A learned potential took the relaxation's first steps, and DFT finished it. No distortion of lower symmetry was looked for, except any that an order of spins or orbitals brings, so the crystal may be unstable against one.", "The values with spin–orbit coupling rest on a further run, with no atom moved. All the others leave it out. In our tests on six compounds, our DFT code and VASP differed by 0.01 eV per atom on average in the coupling's effect on the formation energy.", "The hull is built from a list of measured and predicted phases of these elements, in the same method. Most of those were relaxed by a learned potential and then loosely by DFT, which in a few left the potential's cell as it was.", "In our tests the cohesive energies of 22 transition metals missed by 0.4 eV per atom on average, and a compound carries its elements' errors in proportion.", "Our list of phases has no other structure of this formula, so none was compared.", "The gap of an oxide of Zn, Cd, In or tetravalent Sn in r²SCAN is often half the real one."], "values": {"formation_energy_eV_per_atom": -0.885, "energy_above_hull_meV_per_atom": 0, "cohesive_energy_eV_per_atom": 3.56, "band_gap_eV": 1.6, "gap_is_direct": false, "least_direct_gap_eV": 1.8, "density_g_per_cm3": 6.23, "volume_Å3_per_atom": 11.68, "magnetic_order": "none", "list_of_orders": [{"order": "no moments", "energy_meV_per_magnetic_atom": -435}, {"order": "spins opposed in all of the Co–Co pairs at 4.81 Å and 2/3 at 5.13 Å (2.9 μB on Co)", "energy_meV_per_magnetic_atom": -28}, {"order": "spins opposed in none of the Co–Co pairs at 4.81 Å and 2/3 at 5.13 Å (2.9 μB on Co)", "energy_meV_per_magnetic_atom": -28}, {"order": "spins opposed in half of the Co–Co pairs at 4.81 Å and 2/3 at 5.13 Å (2.9 μB on Co)", "energy_meV_per_magnetic_atom": -27}, {"order": "parallel spins (3.0 μB on Co)", "energy_meV_per_magnetic_atom": 0}], "formation_energy_with_spin_orbit_eV_per_atom": -0.875, "band_gap_with_spin_orbit_eV": 1.6, "least_direct_gap_with_spin_orbit_eV": 1.8, "dimensions_of_bonding": 3, "is_polar": false, "nearest_neighbours_Å": {"Co–O": 1.9, "I–O": 1.9, "Cd–O": 2.31}, "neighbours": {"Cd": "6 O at 2.31 Å [CdO₆ octahedron]", "Co": "6 O at 1.90 Å [CoO₆ octahedron, angles 81 to 95°]", "I": "6 O at 1.90 Å [IO₆ octahedron, angles 81 to 95°]", "O": "1 Co at 1.90 Å, 1 I at 1.90 Å (Co–O–I 99°) and 1 Cd at 2.31 Å"}, "shortest_distances_of_other_pairs_Å": {"Cd–Co": 3.78}, "lowest_mixture_of_other_formulas": [{"formula": "Cd(IO3)2", "space_group": "P2_12_12_1", "share_of_atoms": 0.375, "formation_energy_eV_per_atom": -0.593, "structure_is_from": "the Materials Project"}, {"formula": "CoO2", "space_group": "Pnnm", "share_of_atoms": 0.333, "formation_energy_eV_per_atom": -1.12, "structure_is_from": "our own calculations"}, {"formula": "Cd5I2O12", "space_group": "P2_1", "share_of_atoms": 0.264, "formation_energy_eV_per_atom": -0.886, "structure_is_by_analogy": true}, {"formula": "O2", "space_group": "C2/m", "share_of_atoms": 0.028, "formation_energy_eV_per_atom": -0.028, "structure_is_from": "the Materials Project"}], "energy_above_that_mixture_meV_per_atom": -55}, "structure": {"cell": {"a": 4.984, "c": 4.888}, "sites": [["Cd", "1a", 0, 0, 0], ["Co", "1d", "1/3", "2/3", 0.5], ["I", "1f", "2/3", "1/3", 0.5], ["O", "6l", 0.3687, -0.0001, 0.7143]], "relaxed_in": "r²SCAN", "before_relaxation": {"source": "a calculated one from the Alexandria database", "space_group": "P312", "cell": {"a": 5.046, "c": 4.969}, "sites": [["Cd", "1a", 0, 0, 0], ["Co", "1d", "1/3", "2/3", 0.5], ["I", "1f", "2/3", "1/3", 0.5], ["O", "6l", 0.3707, 0.0002, 0.7145]]}}, "notes_on_the_results": {"notes": ["Through its 6 O, Cd shares corners with 6 Co and 6 I. Through its 6 O, Co shares edges with 3 I, and corners with 6 Cd. Through its 6 O, I shares edges with 3 Co, and corners with 6 Cd.", "The formation energy is relative to hcp Cd, ferromagnetic fcc Co (lower in r²SCAN than its usual form), solid I₂ and O₂ molecules.", "The relaxed crystal is itself among the listed phases, one from Alexandria.", "This is the lowest state found from six collinear starts. The list's distances and energies, per Co, are from rougher runs with fewer k-points, on the structure relaxed from parallel spins. With the two compared states relaxed and with the full k-points, this state lies 842 meV per Co below parallel spins. The list leaves out further states, from −4.6 up.", "The band gap is indirect, from M to Γ. The least direct gap lies at Γ."]}, "run_times": {"relaxation_and_ground_state": ["The learned potential PET-OMat, first guess at the structure, which DFT may not use (9 atoms): 8 s on 4 vCPUs (AMD EPYC).", "Our DFT code, r²SCAN single point, 11 runs: from 7 s (9 atoms, 5×5×5 k-mesh, light settings) to 34 s (9 atoms, 8×8×8 k-mesh, spin-polarised) on 4 vCPUs, summing to 2.6 min.", "Our DFT code, r²SCAN single point, 3 runs (spin-polarised, light settings): from 6 s (18 atoms, 96 k-points) to 33 s (36 atoms, 48 k-points) on 16 vCPUs, summing to 52 s.", "Our DFT code, r²SCAN relaxation (9 atoms, 6×6×6 k-mesh, spin-polarised, 6 steps): 20 s on 16 vCPUs (AMD EPYC).", "Our DFT code, r²SCAN relaxation (9 atoms, 6×6×6 k-mesh, 7 steps): 20 s on 4 vCPUs (Intel Xeon).", "Our DFT code, r²SCAN single point with band energies, 2 runs (9 atoms, 96 k-points): 10 s (bands at 21 k-points) and 17 s (bands at 106 k-points) on 4 vCPUs (Intel Xeon).", "Our DFT code, r²SCAN+SOC single point with band energies (9 atoms, 4×4×4 k-mesh, bands at 10 k-points): 15 s on 4 vCPUs (Intel Xeon).", "Together these used 34 vCPU-minutes."]}}